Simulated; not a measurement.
{"property": "hyperfine couplings of a paramagnetic defect, as ESR and ENDOR would see them", "host": "rock-salt MgO", "formula": "MgO", "defect": "P on a site of O", "symbol": "P_O", "charge": 1, "spin_S": "1", "method": "Every coupling is calculated by DFT, and not measured, in the plane-wave PAW program VASP 6.6.1 (a patched build), with the tensors as in Szász, Hornos, Marsman and Gali (Phys. Rev. B 88, 075202). Each is under its method's name: the screened hybrid HSE06; DD-PBE0, an unscreened hybrid with a share of 1/ε∞ = 0.333 of exact exchange (with ε∞ from r²SCAN in our DFT code); the meta-GGA r²SCAN; or the GGA PBEsol. With less exact exchange a trapped carrier tends to spread further. The cell has 160 sites, on r²SCAN's lattice from our DFT code, with the Γ point alone, a cutoff of 405 eV and the PAW files Mg_pv, O and P_GW. The starting structure and the spin came from an earlier search over sites, shapes and spins, in r²SCAN and HSE06 in our DFT code. HSE06 relaxed it at that spin, aiming at forces under 0.05 eV/Å. Each method was then made self-consistent at that one structure and spin, from HSE06's orbitals. The contact term includes VASP's perturbative term for the core's polarisation at O, which VASP finds with a GGA's potential in every method. It leaves out the frozen core's polarisation at Mg and P. The calculation is scalar-relativistic, with no spin–orbit coupling, and so has no g shift and no orbital term. It has no vibrations either. Nuclear spins, moments and abundances are from EasySpin's table, after Stone (IAEA INDC(NDS)-0658 and 0650).", "lab_check": "For nuclei other than transition-metal guests' own, the method passed its check against 73 measured couplings of 45 centres: HSE06's median error in a coupling's size was 7%, with 65 within 30%. DD-PBE0's was 7%, r²SCAN's 10% and PBEsol's 19%. HSE06's median error in 16 measured quadrupole couplings' sizes was 8%, and 58 of 71 centres had the point group of their source's model. Signs weren't checked, and many of the measured values were read from abstracts or from others' tables. Another 8 measured centres have no finished calculation.", "known_error": "In tests in HSE06 on a few centres, the largest coupling of the atom with the most spin changed by up to 7% in a cell twice as large (5 centres, in SiC, AlN, Si₃N₄ and HfO₂), by up to 3% with a higher cutoff and finer grids (9 centres), and by under 1% when relaxed further (10). In the first two of those tests, weaker couplings changed by up to 11% and 6%. All of those were at the Γ point. For five more centres in smaller cells of InGaZnO₄, In₂O₃ and ZnO, three of them at a mean-value point, the higher cutoff and finer grids changed none by over 4%. In narrower gaps the spin reaches further, and the errors are larger: for Se⁺ in Si, in PBEsol, 512 sites on a mesh changed the nearest Si's coupling by about 20%, and a weaker one by over a factor of two. Each PAW file was tested on a few small radicals or free ions, against all-electron X2C in PySCF in the same functional, with the coupling's operator by our own code. Each isotope below has VASP's error in a for the worst test with s-like spin, and for the worst with pure p or d spin, whose a comes from polarisation alone, where there was such a test. Those errors are percentages of the all-electron HSE06 value, and a positive one lies on the side away from zero. With p or d spin, much of r²SCAN's and PBEsol's difference from HSE06 in a is this error in the core's treatment, so b and the atoms' spins compare the functionals more fairly. The field gradients weren't tested in that way. Quadrupole couplings of B, Zn, Ga, Ge and In may be somewhat off. Searching 47 defects again, with three times the random moves, found a state that was over 0.1 eV lower at 5 of their 154 stable charges (3%), all in oxides.", "definitions": "Couplings are for H = S·A·I, with the state's whole spin S, and include the sign of the isotope's magnetic moment. The isotropic part a is the contact term. The axial part b is half of the dipolar principal value of largest size, so an axial tensor has a + 2b along its axis and a − b across it. At g = 2, 28.0 MHz splits a line by 1 mT. Vzz is the electric field gradient's principal value of largest size, and η is |Vxx − Vyy|/|Vzz|. In the methods other than HSE06, b and Vzz are from the principal values whose axes lie nearest to HSE06's. An atom's spin is the net spin, in electrons, of all the space that is nearer to it than to any other atom, so a vacancy's is shared among its neighbours. The parts by angular momentum are those within its PAW sphere, which misses much of a diffuse orbital and can take in some of a neighbour's. Places are in Å from the defect's middle. They and the axes are in the Cartesian frame of the primitive cell below. A small v is a vacancy.", "notes": ["Another state, with S = 0, was relaxed too, and in HSE06 lies 0.18 eV above this one.", "A list of an atom's neighbours stops at twelve, so more can lie within its range of lengths."], "structure_in_HSE06": {"in_words": "One P lies on a 6-fold site of O, with 6 Mg at 2.35 Å and 6 O at 2.95 to 2.96 Å.", "atoms_as_element_x_y_z_spin": ["P 0.00 0.00 0.00 1.17", "Mg -0.05 -0.05 -2.35 0.04", "Mg 2.35 0.04 0.05 0.04", "Mg 0.04 0.04 2.35 0.04", "Mg -2.35 -0.04 -0.04 0.04", "Mg 0.04 2.35 0.05 0.04", "Mg -0.05 -2.35 -0.04 0.04"]}, "spin_on_all_atoms_by_element": {"HSE06": {"Mg": 0.25, "O": 0.58, "P": 1.17}, "DD-PBE0": {"Mg": 0.25, "O": 0.55, "P": 1.2}, "r²SCAN": {"Mg": 0.23, "O": 0.64, "P": 1.13}, "PBEsol": {"Mg": 0.25, "O": 0.71, "P": 1.04}}, "isotopes": {"³¹P": {"I": "1/2", "γ/2π_MHz/T": 17.251, "natural_abundance_percent": 100.0, "tests_on_radicals": {"with s-like spin": {"all_electron_a_in_HSE06_MHz": 1159, "VASP's_error_percent": {"HSE06": 2, "r²SCAN": -4, "PBEsol": 3}}, "with pure p spin": {"all_electron_a_in_HSE06_MHz": 131, "VASP's_error_percent": {"HSE06": 14, "r²SCAN": -21, "PBEsol": 31}}, "VASP's_error_in_b_in_HSE06_percent": -1}}, "¹⁷O": {"I": "5/2", "γ/2π_MHz/T": -5.774, "Q_barn": -0.0256, "natural_abundance_percent": 0.038, "tests_on_radicals": {"with s-like spin": {"all_electron_a_in_HSE06_MHz": -275, "VASP's_error_percent": {"HSE06": 3, "r²SCAN": 15, "PBEsol": 6}}, "with pure p spin": {"all_electron_a_in_HSE06_MHz": -58.8, "VASP's_error_percent": {"HSE06": 5, "r²SCAN": 69, "PBEsol": 19}}, "VASP's_error_in_b_in_HSE06_percent": 2}}, "²⁵Mg": {"I": "5/2", "γ/2π_MHz/T": -2.608, "Q_barn": 0.199, "natural_abundance_percent": 10.0, "tests_on_radicals": {"with s-like spin": {"all_electron_a_in_HSE06_MHz": -177, "VASP's_error_percent": {"HSE06": 0, "r²SCAN": -6, "PBEsol": 0}}, "VASP's_error_in_b_in_HSE06_percent": 1}}}, "about_the_shells": "No symmetry was imposed on the runs. The approximate point group has those of the crystal's operations that keep the nearby atoms within 0.07 Å (0.2 Å in a flexible network, if its bonds match), and the main spins and their couplings within 15%, in HSE06 or on a mesh if one was run. Spins and tensors are averaged over it, since the supercell and its k-point often have less symmetry than the defect. Where they split like nuclei by more than that, the group found is too low. A shell is the nuclei of one element that lie about as far from the defect's middle and whose principal values match within about 5% of the largest, by symmetry or by chance. Its values are their mean, and its place, neighbours and axis are those of one of them. Only the defect's own atoms, those with the most spin and the most strongly coupled are given, and none that lies nearly as close to the defect's image in the next cell. The values are for one frozen structure, whose spin can be gathered on fewer atoms than ESR finds. A real centre that hops or tunnels between like distortions shows their average, and one on another of the host's sites may differ.", "approximate_point_group": "D3d", "shells": [{"nucleus": "³¹P", "count": 1, "role": "the defect's own and the one with the most spin in HSE06", "place_Å": "0.00 0.00 0.00", "neighbours": "6 Mg at 2.35 Å", "spin_on_each_atom": {"HSE06": 1.168, "DD-PBE0": 1.2, "r²SCAN": 1.127, "PBEsol": 1.044}, "spin_in_its_sphere_in_HSE06": {"s": 0.013, "p": 0.783, "d": 0.002}, "isotropic_a_MHz": {"r²SCAN": 67.8}, "axial_b_MHz": {"HSE06": -133, "DD-PBE0": -136, "r²SCAN": -127, "PBEsol": -118}, "principal_values_in_HSE06_MHz": [-270, 128, 128], "axis_of_b_in_HSE06": "0.58 0.58 0.58"}, {"nucleus": "¹⁷O", "count": 6, "place_Å": "0.00 2.09 -2.09", "from_the_nearest_atom_with_the_most_spin_Å": 2.96, "neighbours": "6 Mg at 2.10 to 2.16 Å", "spin_on_each_atom": {"HSE06": 0.076, "DD-PBE0": 0.073, "r²SCAN": 0.081, "PBEsol": 0.086}, "spin_in_its_sphere_in_HSE06": {"s": 0.004, "p": 0.063}, "isotropic_a_MHz": {"HSE06": -12.6, "DD-PBE0": -13.5, "r²SCAN": -14.3, "PBEsol": -9.91}, "core's_part_of_a_in_HSE06_MHz": 5.14, "axial_b_MHz": {"HSE06": -6.36, "DD-PBE0": -6.16, "r²SCAN": -6.76, "PBEsol": -6.75}, "principal_values_in_HSE06_MHz": [-25.4, -6.3, -6.23], "axis_of_b_in_HSE06": "0.00 0.71 -0.71", "quadrupole_coupling_eQVzz/h_MHz": {"HSE06": 0.94, "DD-PBE0": 0.92, "r²SCAN": 0.96, "PBEsol": 0.96}, "η_in_HSE06": 0.57}, {"nucleus": "¹⁷O", "count": 6, "place_Å": "2.15 0.01 2.16", "from_the_nearest_atom_with_the_most_spin_Å": 3.04, "neighbours": "6 Mg at 2.09 to 2.12 Å", "spin_on_each_atom": {"HSE06": 0.015, "DD-PBE0": 0.014, "r²SCAN": 0.018, "PBEsol": 0.02}, "spin_in_its_sphere_in_HSE06": {"p": 0.013}, "isotropic_a_MHz": {"HSE06": -1.49, "DD-PBE0": -1.6, "r²SCAN": -1.7, "PBEsol": -1.02}, "core's_part_of_a_in_HSE06_MHz": 1.11, "axial_b_MHz": {"HSE06": -1.56, "DD-PBE0": -1.47, "r²SCAN": -1.77, "PBEsol": -1.83}, "principal_values_in_HSE06_MHz": [-4.6, 0.14, 0.0], "axis_of_b_in_HSE06": "0.70 0.08 0.70", "quadrupole_coupling_eQVzz/h_MHz": {"HSE06": -0.75, "DD-PBE0": -0.76, "r²SCAN": -0.74, "PBEsol": -0.71}, "η_in_HSE06": 0.66}, {"nucleus": "²⁵Mg", "count": 6, "place_Å": "0.04 0.04 2.35", "from_the_nearest_atom_with_the_most_spin_Å": 2.35, "neighbours": "5 O at 1.93 to 2.15 Å and 1 P at 2.35 Å", "spin_on_each_atom": {"HSE06": 0.04, "DD-PBE0": 0.041, "r²SCAN": 0.037, "PBEsol": 0.038}, "spin_in_its_sphere_in_HSE06": {"s": 0.002, "p": 0.005, "d": 0.004}, "isotropic_a_MHz": {"HSE06": -1.67, "DD-PBE0": -1.78, "r²SCAN": -1.37, "PBEsol": -1.79}, "axial_b_MHz": {"HSE06": -0.77, "DD-PBE0": -0.78, "r²SCAN": -0.74, "PBEsol": -0.67}, "principal_values_in_HSE06_MHz": [-3.2, -0.92, -0.88], "axis_of_b_in_HSE06": "0.05 0.05 1.00", "quadrupole_coupling_eQVzz/h_MHz": {"HSE06": -7.26, "DD-PBE0": -6.98, "r²SCAN": -8.11, "PBEsol": -7.61}, "η_in_HSE06": 0.01}, {"nucleus": "¹⁷O", "count": 6, "place_Å": "-4.21 4.20 0.00", "from_the_nearest_atom_with_the_most_spin_Å": 5.95, "neighbours": "6 Mg at 2.08 to 2.10 Å", "spin_on_each_atom": {"HSE06": 0.003, "DD-PBE0": 0.002, "r²SCAN": 0.004, "PBEsol": 0.005}, "spin_in_its_sphere_in_HSE06": {"p": 0.003}, "isotropic_a_MHz": {"HSE06": -0.38, "DD-PBE0": -0.36, "r²SCAN": -0.59, "PBEsol": -0.43}, "core's_part_of_a_in_HSE06_MHz": 0.21, "axial_b_MHz": {"HSE06": -0.31, "DD-PBE0": -0.27, "r²SCAN": -0.38, "PBEsol": -0.45}, "principal_values_in_HSE06_MHz": [-1.0, -0.09, -0.06], "axis_of_b_in_HSE06": "0.71 -0.71 0.00", "quadrupole_coupling_eQVzz/h_MHz": {"HSE06": 0.04, "DD-PBE0": 0.04, "r²SCAN": 0.05, "PBEsol": 0.06}}], "zero_field_splitting": {"about": "It's for H = D(Sz² − S(S+1)/3) + E(Sx² − Sy²), and has only the electrons' magnetic dipole interaction, in one spin-polarised determinant. That leaves out spin–orbit coupling, which matters beside heavier atoms, or where two spins share one atom or a diatomic. It isn't corrected for spin contamination, which can change it by tens of per cent. A D or an E under about 150 MHz can be wholly the supercell's, and where E is near D/3, D's sign means little. Unless symmetry makes it zero, a small E beside a large D is rough, and is given only as a bound. It missed its check against 8 measured centres in diamond, SiC and h-BN: HSE06's median error in D's size was 42%, with 6 too large, and PBEsol's was 23%.", "D_MHz": {"HSE06": 8177, "DD-PBE0": 8577, "r²SCAN": 7758, "PBEsol": 6705}, "size_of_E_MHz": {"HSE06": 0, "DD-PBE0": 0, "r²SCAN": 0, "PBEsol": 0}, "axis_in_HSE06": "0.58 0.58 0.58"}, "agreement_between_methods": {"about": "Each is against HSE06. The overlap is 1 − Σ|s − s′|/Σ(|s| + |s′|) over all atoms, and is 1 where their spins are the same. The counts and the mean are over the shells above that have a principal value of 5 MHz or more in HSE06, and the mean is of the changes' sizes, in the principal value whose axis lies nearest to that of HSE06's largest.", "DD-PBE0": {"overlap_of_the_atoms'_spins": 0.98, "shells_with_the_same_sign_of_a": "2 of 2", "same_strongest_shell": true, "mean_change_in_the_largest_principal_value_percent": 4}, "r²SCAN": {"overlap_of_the_atoms'_spins": 0.97, "shells_with_the_same_sign_of_a": "1 of 2", "same_strongest_shell": true, "mean_change_in_the_largest_principal_value_percent": 20}, "PBEsol": {"overlap_of_the_atoms'_spins": 0.93, "shells_with_the_same_sign_of_a": "1 of 2", "same_strongest_shell": true, "mean_change_in_the_largest_principal_value_percent": 19}}, "host_crystal": {"space_group": "Fm-3m", "primitive_cell_Å": ["2.1019 -2.1019 0.0000", "-2.1019 0.0000 -2.1019", "2.1019 2.1019 0.0000"], "supercell_matrix": [[1, 4, 5], [-1, -2, 3], [3, -2, -1]], "nearest_image_Å": 12.6}, "run_times": ["a rough start in PBEsol or PBEsol+U, an HSE06 relaxation, and the couplings in HSE06 and then in the three other methods, in VASP (160 atoms): 4,797 s on 16 vCPUs (AMD EPYC).", "a rough start in PBEsol or PBEsol+U and an HSE06 relaxation of the other state, in VASP (160 atoms): 3,086 s on 16 vCPUs (AMD EPYC)."]}